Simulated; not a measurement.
{"formula": "Y11Mg9Zn4", "space_group": "Cmmm", "property": "relaxed structure and formation energy", "method": {"name": "r²SCAN", "program": "dft", "known_error": "On alloys and other crystals with few anions or none in our tests, it missed measured formation enthalpies by 0.05 eV per atom and volumes by 1.5% on average. Its competing phases and elements may have used any of our builds. Put on one zero, their energies agreed within 0.13 meV per atom in nine of ten, but about one magnetic run in fifty ended in another state."}, "notes": ["A learned potential took the relaxation's first steps, and DFT finished it. No distortion of lower symmetry was looked for, except any that an order of spins or orbitals brings, so the crystal may be unstable against one.", "The hull is built from a list of measured and predicted phases of these elements, in the same method. Most of those were relaxed by a learned potential and then loosely by DFT, which in a few left the potential's cell as it was.", "In our tests the cohesive energies of 22 transition metals missed by 0.4 eV per atom on average, and a compound carries its elements' errors in proportion.", "The states at the Fermi level are averaged over about 0.1 eV.", "A label such as Y1 counts that element's sites, in the structure's order.", "The formation energy is relative to hcp Y (ferromagnetic in r²SCAN, unlike the real metal; the moments lower that metal by about 40 meV per Y atom), hcp Mg and hcp Zn.", "Our list of phases has no other structure of this formula, so none was compared."], "caution": "Some of these results are doubtful; see the notes after them.", "structure": {"cell": {"a": 14.802, "b": 22.305, "c": 3.769}, "sites": [["Y", "2a", 0, 0, 0], ["Y", "4g", 0.2954, 0, 0], ["Y", "4i", 0, 0.1599, 0], ["Y", "4i", 0, 0.3638, 0], ["Y", "8p", 0.2463, 0.1691, 0], ["Mg", "2c", 0.5, 0, 0.5], ["Mg", "8q", 0.1089, 0.2585, 0.5], ["Mg", "8q", 0.141, 0.0733, 0.5], ["Zn", "8q", 0.1448, 0.4036, 0.5]], "relaxed_in": "r²SCAN", "before_relaxation": {"source": "a calculated one from the Alexandria database", "space_group": "Cmmm", "cell": {"a": 14.725, "b": 22.273, "c": 3.792}, "sites": [["Y", "2a", 0, 0, 0], ["Y", "4g", 0.2903, 0, 0], ["Y", "4i", 0, 0.1601, 0], ["Y", "4i", 0, 0.3614, 0], ["Y", "8p", 0.2466, 0.169, 0], ["Mg", "2c", 0.5, 0, 0.5], ["Mg", "8q", 0.1104, 0.2574, 0.5], ["Mg", "8q", 0.1387, 0.0746, 0.5], ["Zn", "8q", 0.1441, 0.4046, 0.5]]}}, "values": {"formation_energy_eV_per_atom": -0.193, "energy_above_hull_meV_per_atom": 16, "cohesive_energy_eV_per_atom": 2.97, "band_gap_eV": 0.0, "states_at_fermi_level_per_eV_per_atom": 0.82, "unenhanced_sommerfeld_coefficient_mJ_per_K2_per_mol_of_atoms": 1.94, "density_g_per_cm3": 3.89, "volume_Å3_per_atom": 25.92, "magnetic_order": "ferromagnetic", "kind_of_order_is_decided_in_this_method": true, "net_moment_μB_per_formula_unit": 0.95, "dimensions_of_bonding": 3, "is_polar": false, "nearest_neighbours_Å": {"Y–Zn": 2.96, "Mg–Zn": 3.04, "Y–Mg": 3.25}, "neighbours": {"Y1": "8 Mg at 3.25 Å and 4 Y (2 at 3.57 and 2 at 3.77 Å) [cuboctahedron]", "Y2 and Y4": "4 Zn at 2.99 Å and 6 Mg at 3.38 to 3.58 Å", "Y3": "8 Mg (4 at 3.31 and 4 at 3.41 Å) and 5 Y (1 at 3.57, 2 at 3.65 and 2 at 3.77 Å)", "Y5": "2 Zn at 2.96 Å, 6 Mg (2 at 3.25, 2 at 3.28 and 2 at 3.41 Å) and 2 Y at 3.61 and 3.65 Å", "Mg1": "4 Zn at 3.04 Å and 8 Y (4 at 3.57 and 4 at 3.58 Å)", "Mg2 and Mg3": "1 Mg at 3.22 to 3.27 Å, 8 Y at 3.25 to 3.42 Å and 1 Zn at 3.21 to 3.28 Å", "Zn": "6 Y (2 at 2.96 and 4 at 2.99 Å) and 3 Mg (1 at 3.04, 1 at 3.21 and 1 at 3.28 Å)"}, "shortest_distances_of_other_pairs_Å": {"Zn–Zn": 3.77}, "lowest_mixture_of_other_formulas": [{"formula": "YMg", "space_group": "Pm-3m", "share_of_atoms": 0.5, "formation_energy_eV_per_atom": -0.112, "structure_is_from": "the Materials Project"}, {"formula": "YMgZn", "space_group": "P-62m", "share_of_atoms": 0.375, "formation_energy_eV_per_atom": -0.317, "structure_is_from": "the Materials Project"}, {"formula": "Y2Zn", "space_group": "Pnma", "share_of_atoms": 0.125, "formation_energy_eV_per_atom": -0.273, "structure_is_from": "OQMD"}], "energy_above_that_mixture_meV_per_atom": 16}, "notes_on_the_results": {"notes": ["The relaxed crystal is itself among the listed phases, one from Alexandria.", "DFT often gives a metal weak moments that the real one lacks, so this one's may not be real."]}, "run_times": {"relaxation_and_ground_state": ["The learned potential PET-MAD, first guess at the structure, which DFT may not use (24 atoms): 16 s on 4 vCPUs (Intel Xeon).", "r²SCAN single point, 2 runs (24 atoms): 13 s (56 k-points, light settings) and 66 s (18 k-points, spin-polarised) on 4 vCPUs (Intel Xeon).", "r²SCAN single point, 10 runs: from 20 s (24 atoms, 56 k-points, spin-polarised, light settings) to 2.6 min (48 atoms, 45 k-points, spin-polarised, light settings) on 16 vCPUs, summing to 10 min.", "r²SCAN relaxation (24 atoms, 64 k-points, spin-polarised, 5 steps): 72 s on 16 vCPUs (AMD EPYC).", "r²SCAN single point with band energies (24 atoms, 168 k-points, bands at 94 k-points, spin-polarised): 74 s on 16 vCPUs (AMD EPYC).", "Together these used 3.5 vCPU-hours."]}}